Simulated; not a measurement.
{"formula": "LaCo2Ga", "space_group": "R-3m", "property": "optical response and colour of a metal", "method": {"name": "r²SCAN", "program": "dft", "known_error": "In our tests on 21 metals, its reflectance near 633 nm missed the measured one by 4 percentage points in the median, but by 19 to 28 in copper, TiN and AuAl₂, and in an earlier test by 38 in VN."}, "notes": ["The spectrum is that of independent particles, without local fields or spin–orbit coupling. The free electrons' damping isn't calculated, but taken as 0.1 eV. The transitions between bands are smeared by 0.1 eV, and their lifetimes, which would smooth peaks and dips, are left out.", "A reflectance is a flat surface's at normal incidence, and the colour is that of its mirror reflection in daylight. They and ε are means over polarisations. The film is free-standing and has that mean ε, and the sunlight is AM1.5G. The sphere is far smaller than the wavelength, and a value for a range is a mean over photon energy.", "These are the figures of the magnetic order that is given, and can change much with that order. The plasma energy and colour can be far off if the moments are false. r²SCAN misplaces the f levels of La, so the transitions from or to them are unreliable.", "The lowest plasmon is taken as the first energy at which ε₁ rises through zero with an ε₂ under 2, or under 5 if that zero is sharp. The strongest peak of energy loss can lie far higher. Over 8 eV ε₁ often grazes zero, so the plasmon can be many eV wide, and another zero could have counted. Its energy hasn't been tested against measurement.", "The remaining notes are on the crystal's structure and ground state.", "r²SCAN puts the magnetic metals Cr, Fe and Co too low in energy beside many of their compounds, so one that has been made can seem unstable, most of all where that element is among its competing phases.", "r²SCAN can give a metal moments that are too large, or that the real one lacks, and can choose the wrong order."], "values": {"unscreened_plasma_energy_of_free_electrons_eV": 3.37, "least_unscreened_plasma_energy_over_polarisations_eV": 2.72, "polarisation_of_plasmon_and_onset": "across c", "lowest_plasmon_eV": 12.72, "interband_onset_eV": null, "reflectance_percent": {"450 nm": 51, "550 nm": 56, "633 nm": 58, "650 nm": 59}, "permittivity_at_633_nm": {"ε1": -4.7, "ε2": 19}, "interband_ε2": {"0.5 eV": 64, "0.75 eV": 37, "1 eV": 26, "1.25 eV": 23, "1.5 eV": 24, "2 eV": 18, "3 eV": 11, "5 eV": 5.9}, "plasmonic_quality_−ε1/ε2_at_633_nm": 0.24, "colour_CIELAB": {"L*": 79, "a*": -1, "b*": 5, "C*": 5}, "sunlight_absorbed_by_an_opaque_piece_percent": 43, "daylight_through_a_10_nm_film_percent": 27, "width_of_hyperbolic_range_eV": 0.0, "absorption_of_a_small_sphere_in_water_um2_per_um3": {"400 to 700 nm": 19, "700 to 1350 nm": 5.5}, "mean_interband_ε2_from_800_to_2500_nm": 32}, "structure": {"cell": {"a": 4.194, "c": 15.423}, "sites": [["La", "3a", 0, 0, 0], ["Co", "6c", 0, 0, 0.178], ["Ga", "3b", 0, 0, 0.5]], "relaxed_in": "r²SCAN", "starting_structure": "a calculated one from the Alexandria database"}, "ground_state": {"method": "r²SCAN", "program": "dft", "energy_above_hull_meV_per_atom": 99, "magnetic_order": "antiferromagnetic"}, "notes_on_the_results": {"notes": ["The free electrons' plasma energy is 3.37 eV (3.7 across c and 2.7 along c). The plasmon is given for light polarised across c, where the crystal conducts best. That polarisation's ε₁ first rises through zero at 1.15 eV, but with an ε₂ of 25 that is too damped to count as a plasmon. The lowest zero that is sharp, or has little loss, is the plasmon at 12.72 eV.", "For light polarised across c, the ε₂ of the transitions between bands is already over 1 at 0.3 eV, the lowest energy that is looked at, so no onset is given. A clear window, in which it stays under 1 just above the plasmon, is looked for only where the plasmon lies under 5 eV.", "At 633 nm, by axis, ε is −7.2 + 20i across c and 0.53 + 18i along c. Depending on the polarisation, it reflects 62% across c and 51% along c, a contrast of 10 points by the unrounded values.", "The absorption of a small sphere of it in water has no strong, clear peak between 0.5 and 5 eV, but rises to 77 μm² per μm³ by 5 eV. The sphere's plasmon needs ε₁ near −3.5 and a small ε₂.", "From 1.37 eV to 2.46 eV, ε₁ is negative for one polarisation and positive for another, and that is the widest of several such stretches. But to count as hyperbolic it has to be larger in size than ε₂ in both, and no such range is 0.05 eV wide. Within that stretch it comes nearest at 2.12 eV, where ε is −6.2 + 17i across c and 3.1 + 17i along c.", "The remaining notes are on the crystal's structure and ground state.", "Another structure of this formula, one from Alexandria in space group Pmma, lies 46 meV per atom below the crystal."]}, "run_times": {"this_property": ["r²SCAN single point with independent-particle optics (8 atoms, 1,728 k-points, 149 bands, k·p interpolation between the k-points, spin-polarised): 2.0 min on 16 vCPUs (AMD EPYC)."]}}